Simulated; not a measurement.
{"formula": "TbPO4", "space_group": "I4_1/amd", "property": "the elastic constants, and the bulk, shear and Young's moduli", "method": {"name": "small strains, starting from the crystal as relaxed in revPBE+D3", "program": "our DFT code", "run_in": "revPBE+D3", "as_run": ["Our DFT code strained the relaxed crystal, in revPBE+D3."], "in_general": "The cell is strained slightly along each independent direction, its atoms are relaxed, and the elastic constants are read from the stresses, in the ground state's own method and magnetic order. The moduli are Hill's means for a dense polycrystal at 0 K. They say how a perfect crystal gives at first, and nothing of when it yields or breaks. Our DFT code, VASP or ABINIT gives the forces and stresses, and our own scripts fit the constants to them. Outside our DFT code they also relax the atoms, and they correct VASP's stress for its cutoff.", "caveats": ["Our PAW files hold the 4f electrons of Tb in the core, as those of a trivalent ion, so its 4f moments and levels are left out unless a method treats that shell by name."]}, "notes": ["Our DFT code strained the relaxed crystal, in revPBE+D3."], "caution": "Some of these results are doubtful; see the notes after them.", "values": {"bulk_modulus_in_GPa": 144, "shear_modulus_in_GPa": 60, "Young's_modulus_in_GPa": 157}, "structure": {"origin_choice": 2, "cell": {"a": 6.94, "c": 6.079}, "sites": [["Tb", "4a", 0, 0.75, 0.125], ["P", "4b", 0, 0.25, 0.375], ["O", "16h", 0, 0.0747, 0.2159]], "relaxed_in": "revPBE+D3", "starting_structure": "a measured one from the Crystallography Open Database"}, "notes_on_the_results": {"notes": ["Elastic constants in GPa (atoms relaxed under strains of about 1%, x along a and y in the plane of a and b): C₁₁ = 273, C₁₂ = 27.0, C₁₃ = 94.8, C₃₃ = 348, C₄₄ = 70.9, C₆₆ = 14.3.", "A polycrystal, by Hill's mean: bulk modulus 144 GPa, shear modulus 59.7 GPa, Young's modulus 157 GPa, Poisson's ratio 0.32. The crystal is so anisotropic that the mean is only a rough guide, since Reuss's and Voigt's bounds put the shear modulus between 43.0 and 76.4 GPa."]}, "run_times": {"this_calculation": ["Our DFT code, revPBE+D3 relaxation in a fixed cell for the elastic constants, 4 runs (12 atoms, 5×5×5 k-mesh): from 11 s (4 steps) to 23 s (6 steps) on 4 vCPUs (AMD EPYC), summing to 66 s."]}}